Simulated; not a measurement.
{"film": "amorphous In–Ga oxide (In:Ga = 1:1)", "defect": "one added H", "method": "Plane-wave PAW DFT in VASP 6.6.1, with the potentials In_d, Ga_d_GW, Zn, O and H, at 450 eV, in a periodic amorphous cell of about 72 metal atoms, made self-consistent at the one k-point (¼, ¼, ¼). Each run begins with a rough one in PBEsol, which in a charged cell gives a BRMIX warning, as it starts from neutral atoms. Every run is a single point at a structure that r²SCAN relaxed in our DFT code, in a cell that a learned potential had quenched. A defect's structure is a minimum from a search about one site. It needn't be the lowest there, nor its charge the stable one. The cell has one defect for about 100 O, and a uniform background cancels any charge. Its O are matched to the perfect film's by the least movement, which also names any vacant site, and a distance from the defect is from the nearest of that site and its H. r²SCAN and LAK are meta-GGAs, and HSE06 is a screened hybrid. A quadrupole coupling, as NMR sees it, is C_Q = eQV_zz/h, where V_zz is the largest principal value in size of the electric field gradient at the nucleus, with the atoms at rest and no spin. η is that tensor's asymmetry, from 0 to 1, and near 1 the sign of C_Q means little. Q is 2.85783 for ²H, −25.58 for ¹⁷O, 772 for ¹¹⁵In, 107 for ⁷¹Ga and 122 for ⁶⁷Zn, in mb (Pyykkö, Mol. Phys. 116, 1328, 2018), the last good to 8%. The cores are frozen, so their polarisation is left out. The atoms described are any H, any hydroxyl's O, the nearest metal to any H on metal and, where electrons are trapped, the nearby metal or pair of metals whose spheres gain most s electrons in r²SCAN. Beside an H, those must also match the metals that hold the electrons in our DFT code. If that leaves no O or no metal, the most changed one is added, which is that within 4 Å whose 1s level the defect moves most, up or down. In, Ga and Zn count as bonded to O within 2.65, 2.35 and 2.5 Å, and to H within 2.45, 2.2 and 2.25, and H to O within 1.3.", "film's_making": "The film is modelled by 8 cubic, periodic and stoichiometric cells of 180 atoms, with no surface and no hydrogen of their own. A learned potential cooled each from a melt, at 10 K/ps from 1,900 to 700 K, at no pressure. r²SCAN relaxed the cells to zero pressure, though a cube keeps a shear stress of about 1 GPa, and aged them: it put a vacancy (neutral, and +2) or a proton at each O, or a hydride beside each metal atom, relaxed, undid that and relaxed again, and kept any form that was over 0.04 eV lower with no O–O or metal–metal bond. A wider search can still find lower ones. A sputtered or ALD film isn't made so, and its structure may differ.", "known_errors": "Against PySCF's r²SCAN with all electrons in 11 small molecules, the gradients at In, Ga and Zn were on average 10 to 12% too small with the usual potentials, and 2 to 4% with semicore ones, which free the next s and p shells. With either they were about 4% too small at O, and 3% too large at H. In four cells of amorphous InGaZnO₄, semicore potentials raised In's by 10%, Ga's by 9% and Zn's by 4%. No value here is corrected for that. In five defects' cells with the usual potentials, a cutoff of 600 eV or four k-points moved an element's in r²SCAN by under 1% on average. No larger cell was tried, and no second code has repeated a film.", "lab_check": "Against seven measured couplings of Zn, Ga and O in crystalline oxides and hydroxides, r²SCAN's median miss was 20%, which misses our bar of 15%, LAK's 20% and HSE06's 18%. r²SCAN's were 20 to 26% too small at three Ga, 43% at the one Zn, and up to 17% too large at three O. With semicore potentials, which we tried afterwards, its median miss was 18%. We found none at In or H, or in a film.", "series": "Quadrupole couplings: added H atoms in amorphous In–Ga oxide (In:Ga = 1:1)", "cell": {"name": "cell 2, site 133", "atoms_with_no_defect": "In36 Ga36 O108", "side_Å": 13.21, "film's_density_g/cm³": 6.02}, "charge": "+1", "hydrogen_is": "a hydroxyl", "atoms_within_4_Å_of_the_defect_or_described_below,_by_their_numbers_in_this_cell,_xyz_in_Å": "H 180: 0.00 0.00 0.00; O 135: 0.18 0.62 -0.74; O 164: -0.86 -1.48 0.51; In 26: -1.04 -1.83 -1.72; In 2: -1.27 2.25 -0.84; In 10: 2.00 1.80 -0.46; O 99: 1.52 0.26 2.30; O 139: -1.45 2.31 1.28; Ga 63: -2.46 -1.21 1.29; O 120: 2.06 -2.10 0.77; In 19: -0.25 -0.23 3.26; O 108: 0.49 3.31 -0.12; O 133: 3.19 0.04 -1.01; O 172: -2.17 0.08 2.60; In 32: 0.28 -3.20 1.10; O 145: 0.38 -1.05 -3.21; Ga 50: 2.96 -1.81 -0.76; Ga 37: 0.50 0.77 -3.44; O 98: -2.69 -0.66 -2.37; O 143: -1.04 1.73 -3.04; O 173: 0.00 -3.54 -1.01; O 137: 1.95 1.70 -2.71; Ga 49: -0.08 3.58 1.68; O 104: -3.32 1.89 -1.06", "nuclei": [{"nucleus": "²H of atom 180", "is": "a hydroxyl's H", "neighbours_(and_how_many_O_each_metal_has)": "nearest O at 0.981 and 1.78 Å; its O has In at 2.18 Å (6 O), In at 2.19 Å (6 O)", "C_Q_MHz": {"r²SCAN": 0.245, "LAK": 0.245, "HSE06": 0.247}, "η": {"r²SCAN": 0.01, "LAK": 0.01, "HSE06": 0.01}}, {"nucleus": "¹⁷O of atom 135", "is": "a hydroxyl's O", "neighbours_(and_how_many_O_each_metal_has)": "In at 2.18 Å (6 O), In at 2.19 Å (6 O); H at 0.981 Å", "from_the_defect_Å": 0.98, "in_the_perfect_film": "In at 2.12 Å (5 O), In at 2.19 Å (6 O), In at 2.22 Å (6 O), Ga at 2.22 Å (5 O)", "moved_from_there_Å": 0.4, "in_the_perfect_film_in_r²SCAN": {"C_Q_MHz": 3.07, "η": 0.58}, "C_Q_MHz": {"r²SCAN": -4.97, "LAK": -5.15, "HSE06": -5.04}, "η": {"r²SCAN": 0.68, "LAK": 0.62, "HSE06": 0.7}}, {"nucleus": "¹¹⁵In of atom 19", "is": "the most changed metal within 4 Å", "neighbours": "O at 2.06, 2.07, 2.10, 2.10 and 2.42 Å; nearest metal Ga at 3.02 Å", "from_the_defect_Å": 3.28, "in_the_perfect_film": "O at 2.06, 2.13, 2.17, 2.19, 2.32 and 2.39 Å; nearest metal Ga at 2.96 Å", "moved_from_there_Å": 0.58, "in_the_perfect_film_in_r²SCAN": {"C_Q_MHz": -233, "η": 0.45}, "C_Q_MHz": {"r²SCAN": -198, "LAK": -197, "HSE06": -210}, "η": {"r²SCAN": 0.5, "LAK": 0.48, "HSE06": 0.49}}], "other_atoms_within_4_Å": {"columns": "the atom (and its neighbours), its distance from the defect in Å, C_Q in MHz in the perfect film in r²SCAN, the same here in r²SCAN, LAK and HSE06, and η here in r²SCAN", "rows": ["O 164 (In2Ga, was In3Ga) 1.78 -1.58 3.70 3.51 3.84 0.34", "In 26 (5 O, was 6 O) 2.72 -172 313 309 330 0.59", "In 2 (6 O, was 5 O) 2.72 -261 171 169 181 0.98", "In 10 (6 O) 2.73 190 146 144 153 0.48", "O 99 (In2Ga) 2.76 -2.65 -3.07 -2.93 -3.18 0.81", "O 139 (InGa2) 3.01 -3.85 4.61 4.24 4.86 0.53", "Ga 63 (4 O, was 5 O) 3.03 -23.0 -16.7 -16.8 -17.5 0.58", "O 120 (In2Ga) 3.04 5.72 5.86 5.45 6.11 0.82", "O 108 (In2Ga2) 3.35 2.66 -1.15 -1.15 -1.17 0.34", "O 133 (InGa2) 3.35 4.56 4.71 4.43 4.90 0.50", "O 172 (InGa2, was In2Ga2) 3.39 1.68 5.09 4.84 5.25 0.15", "In 32 (6 O) 3.39 -220 212 210 224 0.74", "O 145 (In2Ga) 3.40 4.73 5.46 5.04 5.73 0.23", "Ga 50 (4 O) 3.56 -21.9 -22.3 -22.4 -23.2 0.99", "Ga 37 (4 O, was 5 O) 3.56 15.1 15.2 15.4 15.6 0.74", "O 98 (InGa2) 3.64 5.86 5.45 5.12 5.69 0.65", "O 143 (In2Ga2) 3.65 -1.83 -2.25 -2.10 -2.36 0.89", "O 173 (In2Ga) 3.68 5.12 4.39 4.09 4.61 0.37", "O 137 (InGa3) 3.75 3.39 -3.40 -3.25 -3.50 0.66", "Ga 49 (5 O) 3.95 13.5 9.7 9.8 9.9 0.82", "O 104 (In3) 3.97 5.95 4.70 4.42 4.95 0.79"]}, "run_times": ["r²SCAN ground state, with core levels and field gradients, in VASP, 2 runs (180 to 181 atoms): 407 to 705 s each on 16 vCPUs (AMD EPYC).", "LAK ground state, with core levels and field gradients, in VASP (181 atoms): 845 s on 16 vCPUs (AMD EPYC).", "HSE06 ground state, with core levels and field gradients, in VASP (181 atoms): 1,978 s on 16 vCPUs (AMD EPYC)."]}